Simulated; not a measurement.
{"formula": "Ni2Nb9S6", "space_group": "P-62m", "property": "plasma frequency and Fermi velocity", "method": {"name": "r²SCAN", "program": "The DFT code and BoltzTraP2 26.3.1", "known_error": "In our tests on 28 metals, its plasma frequencies missed the measured ones by 13% in the median and were mostly too high, most of all in the magnets Fe and FeSn, at 1.7 and 2.6 times the measured."}, "notes": ["BoltzTraP2 interpolated the bands from 168 irreducible k-points. The sums over the Fermi surface are at 300 K, without spin–orbit coupling. The plasma frequency is Drude's, unscreened. All electrons are taken to have one mean free path λ, which isn't calculated. Correlations that make electrons heavier are left out."], "values": {"plasma_frequency_eV": 1.41, "rms_fermi_velocity_1e5_m_per_s": 1.82, "resistivity_times_mean_free_path_1e-16_ohm_m2": 51.0, "lowest_plasma_frequency_eV": 0.78, "highest_plasma_frequency_eV": 2.18, "resistivity_times_mean_free_path_along_best_axis_1e-16_ohm_m2": 23.3, "resistivity_times_mean_free_path_along_worst_axis_1e-16_ohm_m2": 126}, "structure": {"cell": {"a": 10.236, "c": 3.399}, "sites": [["Ni", "2c", "1/3", "2/3", 0], ["Nb", "3f", 0.4532, 0, 0], ["Nb", "6k", 0.1974, 0.7377, 0.5], ["S", "3f", 0.6991, 0, 0], ["S", "3g", 0.2738, 0, 0.5]], "relaxed_in": "r²SCAN", "starting_structure": "a calculated one from the Open Quantum Materials Database"}, "ground_state": {"method": "r²SCAN", "program": "dft", "energy_above_hull_meV_per_atom": 0, "magnetic_order": "none"}, "notes_on_the_results": {"notes": ["The plasma frequency is 0.78 eV in the ab plane and 2.18 along c, with a root mean square of 1.41. On their own k-mesh, these sums have 0.42 states per eV and atom at the Fermi level.", "The resistivity times λ is 126 × 10⁻¹⁶ Ω m² in the ab plane and 23.3 along c, with a harmonic mean of 51.0."]}, "run_times": {"this_property": ["r²SCAN single point with band energies, 5 runs (17 atoms, 192 k-points): from 16 s (bands at 40 k-points) to 53 s (bands at 320 k-points) on 16 vCPUs (AMD EPYC), summing to 2.8 min.", "BoltzTraP2, band interpolation and Boltzmann transport, 3 runs (17 atoms): from 3 s (9 bands, 40 irreducible k-points) to 3 s (10 bands, 168 irreducible k-points) on 4 vCPUs (AMD EPYC), summing to 9 s.", "Together these used 45 vCPU-minutes."]}}